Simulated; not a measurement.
{"formula": "RbTlGe2Cl6", "space_group": "C2/c", "property": "Bader charges", "method": {"name": "r²SCAN+rVV10, with Bader's analysis of the density", "program": "our DFT code", "known_error": "In our tests on over 100 crystals, our DFT code's and VASP's mean charges of an element differed by 0.01 e in the median, and by about 0.3 e at most, in perchlorates, where our DFT code's match a calculation with all the electrons."}, "notes": ["A Bader charge is not an oxidation state: in a salt it's usually smaller, and in an alloy it also counts how the atoms share the space.", "Our own script averages the atoms' charges, and gives any maximum of the density on a bond between two like atoms of a non-metal or metalloid to those atoms.", "The values leave out spin–orbit coupling.", "The remaining notes are on the crystal's structure and ground state.", "Without spin–orbit coupling, the gap in r²SCAN+rVV10 of a halide of Tl or Pb is typically about 10% too narrow.", "With spin–orbit coupling a gap in r²SCAN+rVV10 is usually too narrow, so it needn't be nearer the real one than the gap without."], "caution": "The crystal's structure or ground state is in some doubt; see the notes after the results.", "structure": {"cell": {"a": 12.477, "b": 12.115, "c": 9.44, "beta": 122.4}, "sites": [["Rb", "4e", 0, 0.1382, 0.25], ["Tl", "4e", 0, 0.7105, 0.25], ["Ge", "8f", 0.1749, 0.4016, 0.1851], ["Cl", "8f", 0.1057, 0.0842, 0.6688], ["Cl", "8f", 0.1686, 0.3802, 0.4227], ["Cl", "8f", 0.1873, 0.2121, 0.1304]], "relaxed_in": "r²SCAN+rVV10", "starting_structure": "a calculated one from the Alexandria database"}, "values": {"mean_charges_e": {"Rb": 0.87, "Tl": 0.76, "Ge": 1.11, "Cl": -0.64}, "mean_basin_volumes_Å3": {"Rb": 26.5, "Tl": 34.6, "Ge": 23.9, "Cl": 32.0}}, "ground_state": {"method": "r²SCAN+rVV10", "program": "our DFT code", "energy_above_hull_meV_per_atom": 41, "magnetic_order": "none"}, "notes_on_the_results": {"notes": ["The remaining notes are on the crystal's structure and ground state.", "The crystal's relaxation moved far from the starting structure."]}, "run_times": {"this_property": ["Our DFT code, r²SCAN+rVV10 single point with Bader charges (20 atoms, 60 k-points): 9 s on 16 vCPUs (AMD EPYC)."]}}